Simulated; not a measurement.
{"material": "amorphous SiO₂/largely crystalline HfO₂ with an oxide layer of 75% Ti and 25% Ce", "family": "dipole layers between amorphous silica and largely crystalline hafnia", "design": {"dopant": "Ti", "codopant": "Ce", "share": 25}, "added_cations_1e14_per_cm2": {"Ce": 1.81, "Ti": 5.44}, "method": "Learned potentials made this structure. NEP89 quenched the two films, and PET-MAD relaxed them, and then, with every mass set to 25 u, melted the middle of the stack at 5000 K, held it at 3200 K for 4.5 ps, cooled it to 1400 K in 9 ps and then to 100 K, and relaxed it. r²SCAN at 500 eV (PAW, Γ point, dipole correction) then relaxed it for up to 12 steps, towards 0.12 eV/Å. Atoms tagged 0 stayed where the potentials put them, and those tagged 2 moved as one body. The undoped stacks' and crystalline oxides' values were calculated beforehand in the DFT code, with the same PAW files. A threshold shift is the vacuum step of a blank, which is the same stack with a layer of HfO₂, less this stack's.", "check_against_measurements": "This method missed its check: for six elements, differences between mean shifts were 0.32 V off, where 0.25 was allowed and predicting no change gives 0.44. That supports a large change's direction, and not its size. The other quantities are unchecked. No measured shift was compared for Ce. Measured with Ti alone, in other stacks: about +0.25 V for 1 nm of its oxide (Maeng et al., Applied Physics Letters 96, 082905, 2010).", "limits": "There is no silicon channel, gate metal or fixed charge, and the layer was put at the interface by hand. The potentials have no explicit long-range electrostatics. PET-MAD's energies favour large dipoles more than r²SCAN's do, so it probably exaggerates differences between layers. The slab's free faces can set its gap. The melt's height is fixed by an assumed volume for each oxide, which the added thickness mostly repeats.", "note": "This is one small glass. Its step scatters from glass to glass by 0.6 to 1.2 V, depending on the layer, so only the mean of many is a prediction. A state's shares are as the DFT code divides it among the atoms, and another division would give other shares.", "zero_of_the_shifts": "The blank only adds HfO₂ to HfO₂, which should shift nothing, yet its vacuum step lies 0.26 ± 0.05 V from that of the stack with no layer, for an unknown cause. So the zero of these shifts is unsure by about that much, and those from the blank were mostly more negative than the measured ones.", "threshold_shift_of_all_cells_V": {"mean": -0.278, "standard_error": 0.061, "cells": 122, "mean_from_the_stack_with_no_layer": -0.015}, "r2SCAN": {"vacuum_step_hafnia_less_silica_eV": -0.917, "slab_gap_eV": 1.341, "highest_filled_state_shares": {"O": 0.92, "Si": 0.0, "Hf": 0.02, "Ti": 0.05, "Ce": 0.0}, "lowest_empty_state_shares": {"O": 0.05, "Si": 0.0, "Hf": 0.0, "Ti": 0.0, "Ce": 0.95}, "threshold_shift_V": -0.478, "largest_force_left_eV_per_angstrom": 0.087, "dopants": {"Ce": {"effective_coordination_number": 4.82, "oxygen_bond_angstrom": 2.237, "share_of_its_oxygens_on_Si": 0.1, "share_of_its_oxygens_on_Hf": 0.7}, "Ti": {"effective_coordination_number": 4.21, "oxygen_bond_angstrom": 1.854, "share_of_its_oxygens_on_Si": 0.19, "share_of_its_oxygens_on_Hf": 0.69}}, "Si_O_Si_bridges": 44, "oxygens_on_one_Si": 8, "O_O_bonds": 0}, "structure_from_the_learned_potentials": {"cell_angstrom": [10.5, 10.5, 29.0], "elements": "O O Si O Si O O O O O Si Si O O O O O O O Si O O Si O O O O O Si O O O O Si O Si O Si O O Si O O O Si O O O Si O Si Si Si Si Si O O O O O O O O O Si Si Si Si O Si O Si O O O Hf O O O O O O O Hf Hf O O O O O Hf Hf O O O O O O Hf Hf O O Hf O Hf O O Hf Hf O Hf Hf O O Hf O Hf O O Hf O O O O O O Hf O Hf O O Hf O O O Hf O Hf Hf O O Hf Hf O O Ti O O Ce Ti O O O O O Ce Ti O O Ti O O O O O Ti O Ti", "tags": "111011001000011111000100110010101011101010011011010000000011000001111111212212121112222111212211112111111221122112221222212122221122111211222112111111111111111111111111", "positions_angstrom": [[5.851, 0.116, 18.245], [10.179, 4.618, 9.412], [2.249, 0.348, 9.456], [2.556, 7.418, 8.687], [0.122, 1.062, 11.389], [5.142, 3.009, 12.355], [2.048, 0.667, 7.86], [3.734, 3.728, 5.927], [1.47, 9.503, 9.856], [0.396, 8.59, 7.643], [4.088, 7.032, 8.337], [5.14, 9.681, 6.808], [4.251, 5.845, 7.25], [2.649, 3.664, 12.077], [4.264, 8.369, 11.592], [7.888, 4.848, 12.668], [0.252, 7.257, 9.865], [0.642, 5.422, 11.652], [7.866, 5.01, 7.538], [4.957, 4.532, 6.611], [5.914, 10.472, 8.01], [8.227, 10.49, 9.276], [1.022, 4.642, 8.501], [4.654, 8.32, 7.547], [6.935, 1.735, 10.821], [6.156, 9.12, 10.145], [7.579, 8.41, 7.838], [7.849, 2.363, 8.277], [8.159, 5.981, 13.852], [9.134, 9.117, 5.766], [6.809, 6.313, 14.672], [1.551, 3.405, 7.589], [7.057, 4.327, 9.959], [1.189, 8.236, 8.991], [6.716, 1.342, 13.593], [10.119, 5.898, 10.448], [3.853, 0.493, 16.44], [7.139, 3.821, 8.357], [3.285, 6.099, 11.767], [9.204, 5.132, 5.395], [2.169, 4.967, 11.282], [6.347, 9.361, 5.733], [3.873, 10.435, 6.135], [2.207, 4.857, 9.636], [3.763, 3.262, 13.228], [7.524, 7.031, 5.652], [6.032, 6.214, 11.721], [1.495, 1.346, 10.473], [2.306, 0.413, 6.277], [3.796, 10.471, 9.809], [7.704, 5.474, 5.989], [7.001, 9.549, 8.833], [0.225, 5.644, 5.782], [2.143, 3.384, 6.047], [7.676, 8.526, 6.213], [5.615, 3.677, 7.828], [6.231, 4.824, 5.583], [2.024, 1.841, 5.543], [4.865, 6.603, 9.634], [9.506, 1.881, 10.508], [0.423, 7.21, 5.326], [0.58, 5.734, 7.376], [1.295, 9.807, 5.611], [1.266, 4.502, 5.218], [0.193, 8.676, 6.051], [4.638, 6.82, 11.206], [7.331, 5.342, 11.213], [8.136, 1.543, 9.73], [8.577, 6.26, 10.693], [6.028, 1.655, 12.167], [5.1, 0.316, 11.982], [4.813, 9.732, 10.85], [9.27, 6.962, 21.948], [7.241, 3.175, 19.399], [7.521, 9.715, 23.721], [5.773, 8.426, 23.341], [3.928, 0.392, 20.062], [2.275, 4.442, 21.758], [9.193, 10.215, 17.754], [4.025, 2.032, 23.78], [3.991, 6.528, 16.159], [9.741, 7.326, 17.138], [9.142, 5.125, 18.039], [9.277, 3.183, 23.346], [0.522, 0.598, 22.247], [5.779, 4.434, 21.761], [0.526, 2.032, 23.774], [2.11, 0.653, 18.286], [8.781, 7.36, 13.204], [7.582, 0.436, 20.048], [9.271, 8.427, 23.34], [9.393, 9.898, 19.7], [4.018, 9.716, 23.715], [7.522, 7.274, 23.768], [5.518, 5.366, 18.192], [7.152, 9.104, 15.754], [5.75, 2.264, 17.164], [0.965, 1.014, 16.046], [7.522, 5.843, 22.241], [4.18, 1.552, 18.314], [4.052, 8.34, 19.836], [0.132, 5.674, 20.108], [5.965, 9.188, 19.591], [0.571, 0.374, 20.201], [7.406, 1.549, 18.132], [4.02, 7.276, 23.767], [4.022, 4.471, 23.713], [2.617, 4.207, 19.571], [5.804, 7.503, 15.84], [0.518, 9.717, 23.712], [4.021, 5.845, 22.241], [9.29, 3.966, 19.644], [7.639, 5.593, 20.129], [7.527, 2.03, 23.782], [4.023, 0.598, 22.253], [0.524, 4.473, 23.709], [9.337, 6.913, 19.11], [5.776, 9.685, 21.763], [2.273, 6.964, 21.943], [5.777, 3.18, 23.348], [2.275, 1.712, 21.959], [7.904, 8.347, 19.586], [5.772, 6.958, 21.951], [0.835, 3.207, 19.575], [2.27, 9.688, 21.757], [9.275, 4.437, 21.758], [2.276, 3.184, 23.344], [5.776, 1.709, 21.966], [2.594, 4.653, 16.079], [2.804, 3.038, 17.599], [9.273, 1.713, 21.962], [7.524, 0.595, 22.254], [9.774, 9.652, 14.568], [4.746, 8.718, 14.718], [2.566, 8.651, 17.762], [2.272, 8.428, 23.337], [5.69, 7.969, 17.863], [4.005, 6.876, 18.379], [0.522, 5.847, 22.236], [7.527, 4.471, 23.716], [9.267, 9.688, 21.761], [0.774, 2.287, 17.699], [2.251, 9.585, 19.652], [0.523, 7.277, 23.763], [4.034, 5.675, 20.161], [8.722, 9.942, 16.022], [1.547, 3.348, 14.766], [0.618, 4.091, 16.847], [2.755, 7.585, 14.26], [10.005, 8.737, 13.024], [4.369, 3.15, 19.627], [2.486, 5.545, 18.085], [3.382, 1.771, 13.837], [10.057, 10.053, 11.702], [3.849, 4.366, 14.414], [5.74, 0.52, 15.286], [5.939, 4.529, 19.661], [0.261, 8.39, 19.548], [9.344, 2.301, 18.319], [2.292, 10.091, 16.595], [7.834, 1.051, 16.096], [1.39, 6.169, 15.481], [9.191, 5.358, 14.94], [0.456, 1.656, 12.851], [2.107, 9.446, 14.931], [10.171, 5.707, 16.388], [1.099, 7.94, 13.002], [1.542, 1.713, 14.314]]}, "structure_after_r2SCAN": {"cell_angstrom": [10.5, 10.5, 29.0], "elements": "O O Si O Si O O O O O Si Si O O O O O O O Si O O Si O O O O O Si O O O O Si O Si O Si O O Si O O O Si O O O Si O Si Si Si Si Si O O O O O O O O O Si Si Si Si O Si O Si O O O Hf O O O O O O O Hf Hf O O O O O Hf Hf O O O O O O Hf Hf O O Hf O Hf O O Hf Hf O Hf Hf O O Hf O Hf O O Hf O O O O O O Hf O Hf O O Hf O O O Hf O Hf Hf O O Hf Hf O O Ti O O Ce Ti O O O O O Ce Ti O O Ti O O O O O Ti O Ti", "tags": "111011001000011111000100110010101011101010011011010000000011000001111111212212121112222111212211112111111221122112221222212122221122111211222112111111111111111111111111", "positions_angstrom": [[6.136, 0.346, 18.027], [10.185, 4.618, 9.416], [2.279, 0.346, 9.449], [2.556, 7.418, 8.687], [0.166, 1.159, 11.334], [5.188, 3.076, 12.189], [2.048, 0.667, 7.86], [3.734, 3.728, 5.927], [1.497, 9.506, 9.846], [0.396, 8.59, 7.643], [4.088, 7.032, 8.337], [5.14, 9.681, 6.808], [4.251, 5.845, 7.25], [2.686, 3.724, 12.015], [4.335, 8.386, 11.636], [7.989, 4.897, 12.623], [0.243, 7.279, 9.866], [0.646, 5.461, 11.634], [7.866, 5.01, 7.538], [4.957, 4.532, 6.611], [5.914, 10.472, 8.01], [8.255, 10.477, 9.239], [1.022, 4.642, 8.501], [4.654, 8.32, 7.547], [6.947, 1.721, 10.719], [6.184, 9.136, 10.16], [7.579, 8.41, 7.838], [7.849, 2.363, 8.277], [8.368, 6.053, 13.751], [9.134, 9.117, 5.766], [7.061, 6.491, 14.584], [1.551, 3.405, 7.589], [7.052, 4.323, 9.954], [1.189, 8.236, 8.991], [6.842, 1.513, 13.461], [10.108, 5.916, 10.431], [4.074, 0.704, 16.29], [7.139, 3.821, 8.357], [3.295, 6.155, 11.717], [9.204, 5.132, 5.395], [2.173, 5.029, 11.25], [6.347, 9.361, 5.733], [3.873, 10.435, 6.135], [2.215, 4.891, 9.611], [3.853, 3.352, 13.113], [7.524, 7.031, 5.652], [6.045, 6.198, 11.725], [1.549, 1.386, 10.436], [2.306, 0.413, 6.277], [3.82, 10.457, 9.824], [7.704, 5.474, 5.989], [7.001, 9.549, 8.833], [0.225, 5.644, 5.782], [2.143, 3.384, 6.047], [7.676, 8.526, 6.213], [5.615, 3.677, 7.828], [6.231, 4.824, 5.583], [2.024, 1.841, 5.543], [4.904, 6.65, 9.624], [9.537, 1.931, 10.437], [0.423, 7.21, 5.326], [0.58, 5.734, 7.376], [1.295, 9.807, 5.611], [1.266, 4.502, 5.218], [0.193, 8.676, 6.051], [4.676, 6.836, 11.194], [7.352, 5.35, 11.188], [8.177, 1.53, 9.68], [8.556, 6.281, 10.606], [6.07, 1.718, 12.066], [5.156, 0.36, 11.98], [4.851, 9.756, 10.872], [9.547, 7.209, 21.758], [7.505, 3.418, 19.176], [7.797, 9.962, 23.532], [6.05, 8.673, 23.152], [4.237, 0.604, 19.866], [2.552, 4.689, 21.569], [9.363, 10.457, 17.585], [4.301, 2.279, 23.591], [4.24, 6.721, 15.976], [10.012, 7.527, 16.953], [9.383, 5.348, 17.877], [9.554, 3.43, 23.156], [0.799, 0.845, 22.058], [6.055, 4.681, 21.572], [0.803, 2.279, 23.585], [2.384, 0.865, 18.132], [9.021, 7.385, 13.046], [7.844, 0.691, 19.858], [9.548, 8.674, 23.151], [9.646, 10.143, 19.526], [4.294, 9.963, 23.526], [7.798, 7.521, 23.579], [5.803, 5.62, 18.001], [7.379, 9.342, 15.597], [6.006, 2.449, 16.936], [1.134, 1.185, 15.932], [7.799, 6.09, 22.052], [4.442, 1.772, 18.148], [4.293, 8.567, 19.661], [0.396, 5.921, 19.913], [6.209, 9.44, 19.414], [0.826, 0.622, 20.001], [7.698, 1.78, 17.946], [4.296, 7.523, 23.578], [4.299, 4.718, 23.524], [2.9, 4.43, 19.41], [6.051, 7.707, 15.708], [0.795, 9.964, 23.523], [4.298, 6.092, 22.052], [9.566, 4.199, 19.476], [7.908, 5.832, 19.942], [7.803, 2.277, 23.593], [4.3, 0.845, 22.064], [0.801, 4.72, 23.52], [9.596, 7.152, 18.92], [6.053, 9.932, 21.574], [2.55, 7.212, 21.754], [6.054, 3.427, 23.159], [2.552, 1.959, 21.77], [8.155, 8.59, 19.402], [6.049, 7.206, 21.762], [1.108, 3.449, 19.414], [2.547, 9.935, 21.568], [9.551, 4.684, 21.569], [2.552, 3.431, 23.154], [6.052, 1.956, 21.777], [2.82, 4.83, 15.931], [3.062, 3.238, 17.426], [9.55, 1.96, 21.772], [7.801, 0.842, 22.065], [10.032, 9.736, 14.439], [4.969, 8.913, 14.605], [2.802, 8.855, 17.575], [2.548, 8.675, 23.148], [5.927, 8.211, 17.696], [4.253, 7.103, 18.213], [0.798, 6.094, 22.047], [7.804, 4.718, 23.527], [9.543, 9.935, 21.572], [1.044, 2.486, 17.575], [2.493, 9.792, 19.479], [0.8, 7.524, 23.574], [4.312, 5.906, 19.97], [8.957, 10.175, 15.839], [1.703, 3.515, 14.647], [0.878, 4.31, 16.74], [2.991, 7.805, 14.138], [10.193, 8.809, 12.896], [4.651, 3.379, 19.425], [2.764, 5.747, 17.912], [3.469, 1.872, 13.729], [10.127, 10.146, 11.618], [4.036, 4.47, 14.272], [5.979, 0.739, 15.222], [6.227, 4.78, 19.47], [0.524, 8.643, 19.35], [9.62, 2.517, 18.176], [2.51, 10.295, 16.438], [8.103, 1.296, 15.883], [1.632, 6.353, 15.311], [9.419, 5.434, 14.816], [0.475, 1.799, 12.778], [2.344, 9.686, 14.762], [10.42, 5.888, 16.231], [1.334, 8.122, 12.856], [1.636, 1.88, 14.192]]}, "run_times": ["melt and quench of 2 cells with the learned potential PET-MAD, 64 runs (168 atoms): 2,931 to 5,860 s each on 4 vCPUs (AMD EPYC).", "r²SCAN relaxation, 128 runs (168 atoms): 215 to 11,271 s each on 16 vCPUs (AMD EPYC, Intel Xeon).", "HSE06 single point, 4 runs (168 atoms): 455 to 694 s each on 16 vCPUs (AMD EPYC)."]}